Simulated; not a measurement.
{"formula": "ZnFeAlO4", "space_group": "Imma", "property": "band gap", "method": {"name": "HSE06, without phonons or spin–orbit coupling", "program": "dft", "known_error": "In our tests on 44 magnetic insulators of 3d metals, HSE06 missed the measured gap, mostly an edge of absorption, by 0.7 eV on average, and was usually too wide."}, "notes": ["Whether the gap is direct is judged in the zone of the magnetic cell, which is twice as large as the crystal's primitive cell and folds its bands.", "Excitations within a partly filled d shell can absorb light far below this gap.", "The remaining notes are on the crystal's structure and ground state.", "r²SCAN+U can choose the wrong magnetic order, or give one to a crystal that really has none."], "values": {"band_gap_eV": 3.01, "gap_type": "indirect, but nearly direct", "least_direct_gap_eV": 3.03, "sizes_of_the_largest_moments_within_atomic_spheres_μB": {"Fe": 4.04, "O": 0.19}}, "structure": {"cell": {"a": 5.88, "b": 5.791, "c": 8.305}, "sites": [["Zn", "4e", 0, 0.25, 0.6242], ["Fe", "4c", 0.25, 0.25, 0.25], ["Al", "4a", 0, 0, 0], ["O", "8h", 0, 0.0149, 0.2297], ["O", "8i", 0.2182, 0.25, 0.0064]], "relaxed_in": "r²SCAN+U (U = 2.5 eV on Fe)", "starting_structure": "a guess, made by putting other elements into another crystal's structure, and relaxing or resizing it with learned potentials"}, "ground_state": {"method": "r²SCAN+U", "program": "dft", "energy_above_hull_meV_per_atom": 13, "band_gap_eV": 2.01, "magnetic_order": "antiferromagnetic"}, "run_times": {"this_property": ["HSE06 single point with band energies (28 atoms, 24 k-points, bands at 4 k-points, spin-polarised): 52 s on 16 vCPUs (AMD EPYC)."]}}